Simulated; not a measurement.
{"formula": "C7H6BFO3", "space_group": "P-1", "property": "Bader charges", "method": {"name": "r²SCAN+rVV10, with Bader's analysis of the density", "program": "our DFT code", "known_error": "In our tests on over 100 crystals, our DFT code's and VASP's mean charges of an element differed by 0.01 e in the median, and by about 0.3 e at most, in perchlorates, where our DFT code's match a calculation with all the electrons."}, "notes": ["Sites are numbered by element in the order of the structure's list, and are given only where an element's atoms differ by 0.05 e or more.", "A Bader charge is not an oxidation state: in a salt it's usually smaller, and in an alloy it also counts how the atoms share the space.", "Our own script averages the atoms' charges, and gives any maximum of the density on a bond between two like atoms of a non-metal or metalloid to those atoms.", "The remaining notes are on the crystal's structure and ground state.", "In a crystal of molecules, the gap in r²SCAN+rVV10 was typically 35 to 45% narrower than by G₀W₀ in our tests."], "structure": {"cell": {"a": 6.834, "b": 7.479, "c": 7.966, "alpha": 102.57, "beta": 104.73, "gamma": 113.55}, "sites": [["C", "2i", 0.1552, 0.346, 0.1755], ["C", "2i", 0.1694, 0.273, 0.3205], ["C", "2i", 0.2071, 0.5535, 0.2166], ["C", "2i", 0.2322, 0.3954, 0.5057], ["C", "2i", 0.2372, 0.2885, 0.6386], ["C", "2i", 0.2696, 0.6806, 0.398], ["C", "2i", 0.2842, 0.6083, 0.5458], ["H", "2i", 0.1104, 0.2439, 0.0366], ["H", "2i", 0.1889, 0.1231, 0.5796], ["H", "2i", 0.2027, 0.6183, 0.1074], ["H", "2i", 0.3103, 0.8423, 0.4258], ["H", "2i", 0.393, 0.6072, 0.8888], ["H", "2i", 0.4385, 0.0684, 0.8662], ["B", "2i", 0.3655, 0.7806, 0.7423], ["O", "2i", 0.2913, 0.3645, 0.8071], ["O", "2i", 0.3792, 0.9661, 0.7402], ["O", "2i", 0.4269, 0.7543, 0.9081], ["F", "2i", 0.1234, 0.0722, 0.2793]], "relaxed_in": "r²SCAN+rVV10", "starting_structure": "a measured one from the Crystallography Open Database"}, "values": {"mean_charges_e": {"C": 0.11, "H": 0.28, "B": 2.3, "O": -1.37, "F": -0.69}, "charges_of_unlike_sites_e": {"C1": 0.02, "C2": 0.47, "C3": -0.03, "C4": 0.0, "C5": 0.97, "C6": -0.03, "C7": -0.6, "H1": 0.12, "H2": 0.1, "H3": 0.09, "H4": 0.09, "H5": 0.65, "H6": 0.65, "O1": -1.19, "O2": -1.45, "O3": -1.47}, "mean_basin_volumes_Å3": {"C": 10.0, "H": 4.4, "B": 2.0, "O": 17.3, "F": 15.6}}, "ground_state": {"method": "r²SCAN+rVV10", "program": "our DFT code", "energy_above_hull_meV_per_atom": 277, "magnetic_order": "none"}, "notes_on_the_results": {"notes": ["The remaining notes are on the crystal's structure and ground state.", "Its volume ends 9% smaller than in the measured structure from which it began. The calculation leaves out thermal and zero-point expansion."]}, "run_times": {"this_property": ["Our DFT code, r²SCAN+rVV10 single point with Bader charges (36 atoms, 120 k-points): 27 s on 16 vCPUs (Intel Xeon)."]}}